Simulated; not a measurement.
{"film": "TiSi", "face": "TiSi(210)", "precursor": "Ti(N(CH3)2)3Cp", "co_reactants": ["SiH3CH3"], "abbreviations": {"CpH": "cyclopentadiene, C5H6", "Cp": "cyclopentadienyl, C5H5"}, "about": "A calculated cycle of thermal atomic layer deposition (ALD), in growth on one face of the film itself, so it says nothing of nucleation on another material. Its values are calculated, and use a measurement only where they say so. The precursor and the process may never have been tried, and volatility wasn't calculated. * marks an adsorbed species, (g) a gas and (s) a solid. Formulas show which atoms are joined, and no multiple bonds.", "caveat": "In rev-vdW-DF2's tests of this slab with Cl, CO and an adatom, a finer k-mesh than the energies' moved an energy of adsorption by up to 0.005 eV (0.3%), a wider cell (where the site was the same) by 0.006 eV (0.4%), and more held layers by 0.03 eV (1.6%), where the percentages are of those energies' mean size.", "series": ["Thermal ALD on TiSi(210) with SiH3CH3, in which the metal's precursor changes", "Thermal ALD on TiSi(210) from Ti(N(CH3)2)3Cp, in which the co-reactant changes", "Thermal ALD from Ti(N(CH3)2)3Cp and SiH3CH3, in which the film or its face changes"], "conditions": "Ti(N(CH3)2)3Cp at 10 Pa for 2 s, then SiH3CH3 at 100 Pa for 10 s, each followed by 5 s in vacuum.", "method": {"slab": "The slab was cut from the crystal at rev-vdW-DF2's lattice (a = 6.520, b = 3.632, c = 4.994 Å), and is 8.2 Å thick, with its lowest 56% of atoms held and Si outermost. In rev-vdW-DF2 it had the lowest surface energy of 38 endings of 9 low-index faces that aren't polar, each in its smallest cell, at chemical potentials midway between those of the film's equilibria with its two neighbouring solids.", "dft": "Plane-wave PAW DFT in our DFT code. Each adsorbed fragment and each step was calculated alone on a slab about 11 to 14 Å wide. Learned potentials proposed poses and paths, and rev-vdW-DF2 gave the structures and the adsorbates' harmonic vibrations. r²SCAN+rVV10, optB88-vdW and RPBE are single points on those. optB88-vdW is close kin to rev-vdW-DF2, so their agreement shows little. RPBE has no dispersion, and can leave a molecule unbound on those structures, which acts as a false barrier to its landing, so its kinetics means little for bulky precursors.", "network": "The steps were listed by rule: the loss of each ligand, the scissions of small fragments, chosen transfers of H and of ligands, and the ways to volatile products. A step outside that list may be faster. A metal complex or silane that any of our cycles doses is taken only in the pose in which it lands, even where a step makes it on the face. Some have a form that is lower by 0.2 to about 2 eV, so such a step can be far too slow. A larger ligand breaks down only by the one or two routes that a rough search with the learned potential PET-MAD found easiest, and takes H in one order. That choice matters: for one Ru precursor, adding other cycles' carbon fragments cut the growth 7 to 600 times, and the precursor's own deposition thousands of times.", "rates": "Harmonic transition-state theory, on the adsorbates' own modes less a saddle's lowest, with those under 50 cm⁻¹ raised to that, and ideal gases with their full entropy. There's no tunnelling, and equivalent paths count once. Diffusion and a molecule's landing in its adsorbed state are assumed to have no barrier. An atom joins or leaves a solid, with no barrier, as a bare adatom. On a flat face a lone one usually lies well above the solid, so the last ligand may leave more easily at a real step or island. A metal atom can also do so with one of the face's O, as at a kink, and in a further run with one halogen. Either can give etching, which may or may not be real. Where DFT's layers of a compound film's own elements, or of Al or Zn, gather into islands, atoms also pass straight between those and the solids, which can speed etching as well as growth, though a step's values are a lone adatom's. Other atoms first have to leave theirs.", "simulation": "Our own mean-field rate equations, with 15 sites a nm² and nothing fitted to measurements, ran from the clean face for up to 100 cycles. Residues can go on building up for thousands, so even a growth that isn't marked as still changing may later fall, or stop. By-products never return, one with a metal, Si or B but no C or H leaves no faster than its vapour pressure in that functional allows (where it isn't also a reactant, and the calculated solids and 100 Pa of O2 can make it up; RPBE's is often many powers of ten above the others', and can give false etching), and the face keeps its structure. In a cycle, residues stay on top and block the face, and a solid that their chemical potentials favour is only noted. The precursor was also run by itself, on the steps that all its cycles on this face share, and once more with its metal's carbides, nitrides, oxides and phosphides free to grow and one atomic layer of the film within reach. Any carbon of its own can also become graphite, with no barrier, in a third such run, and in no other. In those three its own O, and its N except on a nitride, are crowded as its other fragments are. No other solid has a surface of its own, so the model can miss the growth of an oxide that ends a real window. The cycles ended sooner only where they repeated exactly, or were very slow to integrate. Any others are marked as still changing if their deposit varied by over 5% plus 0.005 atoms a nm² in the last 30, unless they swing. A swing's mean can depend on the time steps. The metal and each calculated compound of the film's two elements can grow, with no barrier to nucleation or to mixing, though a bare metal atom reaches a compound only through its pure solid, and one atomic layer of the earlier film can react in each cycle, or in the whole of a reactant's run by itself. Many windows rest on that depth. Si or B that nothing takes up stays adsorbed, so its dose limits itself by assumption. Bare foreign adatoms that are under 1e-20 a site name no solid, unless the face also holds islands of them, or bare carbon chains.", "crowding": "A fragment's binding weakens as in DFT's layers of it, or of one with the same two or more atoms other than H, and steeply beyond the densest, which a small cell can make too sharp for a large ligand. Any other, and NH3, is raised by the layer's spreading pressure times its van der Waals footprint, and if it's volatile by at most its binding. Any attraction in DFT's layers is left out, unless single atoms gather into islands. A gas with a calculated vapour pressure counts as volatile above 1e-4 Pa, a sharp switch that can itself start or stop the growth. Only this cycle's own layers lend their curves, so another cycle on this face may crowd the same fragment differently. A molecule that may lie on top of the layer takes almost no room, so one that evaporates slowly can pile up past a layer. A metal complex's saddle is raised as its reactants are, and any other by the mean of its two sides. There are no hydrogen bonds between unlike species, so NH3 and H2O are hindered too much. In 5678 of our rev-vdW-DF2 calculations of a fragment or a saddle in a layer of another, made after this rule was chosen, the mean rise was 0.52 eV, and 0.80 eV by this rule, whose mean error was 0.50 eV (77% of the rises' mean size). 40% of those layers were of O, CO, Cl or F, and 75% on pure metals. A full layer can jam, since a step's products need their whole size in it, which can give a false lack of growth. Growth can be very sensitive to those sizes: making one residue 7% smaller cut one cycle's a hundredfold, and giving fragments that differ only in H their own sizes, in place of one, moved some onsets by over 200 K, in several functionals alike. The model also assumes that H crowds only H, that bare metal atoms crowd only each other, that a co-reactant's own O, N, halogen, Si, B, Al or Zn species crowd only each other (but for O beside a halide or oxide precursor), and that all the rest crowd each other. In DFT's layers those groups do crowd each other. The assumption stands in for a real layer's defects and for reactions on top of it, so the groups' amounts can add up to more than a real face holds. One further run has a single group. Where a layer was calculated in two cells, and its lone fragment binds more strongly in the wider one than in the narrower, that gain is left out, as is any smaller repulsion."}, "checks_against_measurements": ["This model missed our pass mark against published processes (70% of each outcome right, and temperatures within 50 K, better than guessing their median and 75% in order). So did an earlier version, whose cases guided its changes. It ran at its own doses, on flat faces, and is fitted to no case, but wasn't built blind to any. Growth counted, self-limited or not, at any temperature that the paper tried, unless one foreign solid stayed favoured. The figures are rev-vdW-DF2's. Its new cases are too few for a pass. Of 6 processes that grew the metal, it grew it in 3, but all of those are just old cases with one more dose. In 6 that grew an oxide or a nitride, it grew no metal, but nothing else either. For 7 precursors, its temperatures of decomposition were a mean 219 K from the published ones (42% of the absolute temperature; +162 K with its sign), or 120 K (23%; +40 K) if their carbon can become graphite, against 85 K for guessing their median. Many of the published ones are only upper bounds, and one is disputed. On the old cases, which are no test of the changes, it grew the metal in 19 of the 24 that did (RPBE in 4, and rev-vdW-DF2 in 2 if every adsorbate crowds every other), and wrongly in 3 of the 11 that didn't. It was off by 78 K (16%; +58 K) in 18 lowest reported temperatures of growth, against 47 K for guessing, and by 267 K (50%; +255 K) in 8 of decomposition, or 126 K (24%; +37 K) with graphite, against 86 K. Temperatures outside 50 to 650 °C count as those ends, and without graphite 9 of the 15 precursors didn't decompose below 650 °C. Most of the processes that grew the metal burn the ligands of Ru, Rh or Ir, and none confirms the model's growth from a chloride, or of a silicide or an aluminide.", "The model also missed our pass mark on published processes for Co, Cu, Ni, Pt, W and four nitrides, with no silicide or aluminide among them. They were listed beforehand, but the model was then changed after runs on closely related cycles, and a few weren't calculated. In rev-vdW-DF2 it grew the metal in 13 of 15 that did (7 if every adsorbate crowds every other, and 4 in RPBE), though two of those were only a Cu precursor's own decomposition. The count stayed at 13 until more of nitrogen's steps were added, which made it 14, but that came after these results had been seen, so the gain is no test. It grew the metal in just 2 of 12 more that had been set aside as poorer tests. It grew a conducting nitride in 2 of 10 that did, and only from 450 °C. Of 28 that gave an oxide, another nitride or nothing, it wrongly grew the conductor in 11 (4 with that crowding), and nothing in 14. With O₂ or O₃ as the only co-reactant, all 12 processes of Co, Cu, Ni and W really gave oxides, but it gave the metal in 7. It was off by a mean 122 K (23% of the absolute temperature; +89 K with its sign) in 11 lowest reported temperatures of growth, most of all on the nitrides, against 79 K for guessing their median. In 11 temperatures of decomposition, many only bounds and none on Cu or Ni, it was off by 264 K (51%; +264 K), or 135 K (26%; +84 K) with graphite, against 66 K. Those figures count as 650 °C the 2 that didn't grow below that, and the 7 that didn't decompose (1 with graphite).", "Against the tabulated enthalpies of 26 whole reactions of 12 precursors (halides, carbonyls and RuO₄), for each molecule of precursor, the mean absolute error was 1.57 eV (47% of the mean size) in rev-vdW-DF2, 1.59 (47%) in r²SCAN+rVV10, 1.94 (57%) in optB88-vdW and 1.76 (52%) in RPBE. Every one was too far uphill in every method, so the methods' spread doesn't show this error. VASP repeated three of them in all but RPBE, and was a further 0.05 to 0.36 eV uphill (2% to 13% of the error). In rev-vdW-DF2, 93 differences between them of over 0.3 eV (5.1 on average) were 15% off, and 95% had the right sign. So rev-vdW-DF2 missed our pass mark (0.5 eV and 15%). For 3 that burn two precursors' ligands, the mean absolute error was 5.53 eV (8.9% of the mean size) in rev-vdW-DF2, 4.46 (7.1%) in r²SCAN+rVV10, 5.67 (9.1%) in optB88-vdW and 4.88 (7.8%) in RPBE. So rev-vdW-DF2 missed our pass mark (the same).", "Against 15 barriers of small molecules on Ru, Rh, Ir and NiAl, derived from measurements (three are those of functionals that match molecular beams, one of them RPBE), the mean absolute error was 0.41 eV (46% of the mean size) in rev-vdW-DF2, 0.50 (55%) in r²SCAN+rVV10, 0.35 (39%) in optB88-vdW and 0.16 (18%) in RPBE. On average rev-vdW-DF2 put the 7 from the gas 0.56 eV (77%) too low, the 5 splittings on the surface 0.29 eV (31%) too low and the 3 recombinations 0.28 eV (22%) too high. In rev-vdW-DF2, 29 differences between them of over 0.2 eV (0.87 on average) were 58% off, and 86% had the right sign. So rev-vdW-DF2 missed our pass mark (0.2 eV and 25%, with differences under 50% off and 85% right in sign). RPBE met it. Trends between faces are barely tested. No measured case had a halogen, a precursor or a large ligand, or was on Mo or a silicide.", "Against 9 binding energies of H, O and small molecules on Ru, Rh and Ir, derived from measurements, the mean absolute error was 0.33 eV (29% of the mean size) in rev-vdW-DF2, 0.49 (43%) in r²SCAN+rVV10, 0.33 (29%) in optB88-vdW and 0.29 (25%) in RPBE. In rev-vdW-DF2, all of them were too strong. RPBE's error is mostly that of NH₃ and two alkanes, which it binds too weakly or not at all. In rev-vdW-DF2, 7 differences between them of over 0.2 eV (0.61 on average) were 25% off, and 100% had the right sign. So rev-vdW-DF2 missed our pass mark (0.2 eV and 25%, with differences under 50% off and 85% right in sign). Trends between faces are barely tested. No measured case had a halogen, a precursor or a large ligand, or was on Mo or a compound."], "this_network": {"fragments": 91, "steps": {"with a saddle": 133, "with an estimated top": 5}, "layers": 18}, "how_steps_are_given": "Each functional's list is the reaction energy and the barrier (electronic, in eV), and log10 of the rate constant per second at 200, 300 and 400 °C. All are for the bare face, and count from reactants that lie apart, so crowding changes them. A rate is the constant times each reactant's coverage, and a landing's is for one site at its dose's pressure. The bonds and the prefactor are rev-vdW-DF2's, and the prefactor goes with the electronic barrier at 300 °C. The lists of fastest steps rank only scissions, chosen transfers and desorption, and not additions or most other reverse steps, which may be faster.", "cycle": {"simulation": "rev-vdW-DF2's at 400 °C", "outcome": "no growth of TiSi, with solid SiC favoured", "route": "A closed route for one unit of film, which doesn't run at any useful rate. It's pieced together from the commonest steps in any of that simulation's cycles, with a preference for taking up a co-reactant and for ordinary by-products.", "net": {"reaction": "Ti(N(CH3)2)3Cp(g) + SiH3CH3(g) → TiSi(s) + 3 CH3NCH2(g) + 5/2 C2H4(g) + CH4(g)", "electronic energy, and free energy at 200, 300 and 400 °C with each gas at 1 bar, in eV": {"rev-vdW-DF2": [3.84, 0.32, -0.37, -1.06], "r²SCAN+rVV10": [4.26, 0.74, 0.05, -0.64], "optB88-vdW": [4.06, 0.54, -0.15, -0.84], "RPBE": [2.38, -1.13, -1.83, -2.51]}, "agreement": "The functionals disagree on the sign at 300 °C, where they differ by up to 1.88 eV, or 313% of its mean size.", "by_other_methods": {"about": "Enthalpy at 298 K, partly from measurement. The gases and the solid's free atoms are in each method, in Gaussians, with rev-vdW-DF2's vibrations. The atoms condense by their elements' measured enthalpies of sublimation (CRC Handbook, 2000), and a compound forms from its elements in rev-vdW-DF2. It has no spin–orbit coupling, whose lowering of a heavy atom would put deposition further downhill. No rate or simulation uses it. Against the tabulated enthalpies of 12 reductions of gaseous halides and oxides by H₂, the mean absolute error was 0.46 eV (20% of the mean size) in ωB97M-V, 0.55 (23%) in ωB97M(2) and 0.35 (15%) in CCSD(T). So ωB97M-V missed our pass mark (0.5 eV and 15%). On the 26 reactions by which the slabs' methods were checked, the mean absolute error was 0.72 eV (21% of the mean size) in ωB97M-V, 0.85 (25%) in ωB97M(2) and 0.32 (9.4%) in CCSD(T). On the 3 that burn ligands, the mean absolute error was 1.68 eV (2.7% of the mean size) in ωB97M-V, 1.68 (2.7%) in ωB97M(2) and 0.32 (2.1%) in CCSD(T) (on the 1 that gave a value). No scored case had Rh or Ir.", "enthalpy_at_25_°C_eV": {"CCSD(T)": 3.46, "ωB97M-V": 2.86, "ωB97M(2)": 3.45}}}, "doses": [{"dose": "Ti(N(CH3)2)3Cp", "sum": "Ti(N(CH3)2)3Cp(g) + 17/6 C2* + Si* → TiSi(s) + 3 CH3NCH2(g) + 8/3 CHCHCHC*", "steps": [{"step": "Ti(N(CH3)2)3Cp(g) → Ti(N(CH3)2)3(Cp)*", "rev-vdW-DF2": [-1.19, 0.0, 3.7, 3.7, 3.6], "r²SCAN+rVV10": [-1.27, 0.0, 3.7, 3.7, 3.6], "optB88-vdW": [-1.34, 0.0, 3.7, 3.7, 3.6], "RPBE": [0.47, 0.47, -8.3, -7.3, -6.5]}, {"step": "Ti(N(CH3)2)3(Cp)* → Ti(cyclo[CCHCHCHCH])(N(CH3)2)3* + H*", "rev-vdW-DF2": [-1.15, 0.47, 9.0, 9.6, 10.0], "r²SCAN+rVV10": [-1.1, 0.65, 7.0, 8.0, 8.6], "optB88-vdW": [-0.99, 0.58, 7.9, 8.7, 9.2], "RPBE": [-0.08, 1.29, 0.2, 2.3, 3.9], "bonds_at_the_saddle": "C–H 1.50 Å", "log10_prefactor": 13.7}, {"step": "Ti(cyclo[CCHCHCHCH])(N(CH3)2)3* → Ti(N(CH3)2)3* + cyclo[CCHCHCHCH]*", "rev-vdW-DF2": [-0.54, 0.95, 1.9, 3.7, 4.9], "r²SCAN+rVV10": [-0.56, 0.99, 1.5, 3.3, 4.6], "optB88-vdW": [-0.51, 0.95, 1.9, 3.7, 4.9], "RPBE": [-0.48, 0.86, 2.8, 4.4, 5.6], "bonds_at_the_saddle": "Ti–C 3.54 Å", "log10_prefactor": 12.0}, {"step": "Ti(N(CH3)2)3* → Ti(N(CH3)2)2* + N(CH3)2*", "rev-vdW-DF2": [0.4, 0.94, 4.4, 6.2, 7.4], "r²SCAN+rVV10": [0.5, 0.96, 4.3, 6.0, 7.3], "optB88-vdW": [0.51, 0.92, 4.6, 6.3, 7.5], "RPBE": [0.48, 0.66, 7.4, 8.6, 9.5], "bonds_at_the_saddle": "Ti–N 3.58 Å", "log10_prefactor": 14.5}, {"step": "Ti(N(CH3)2)2* → Ti(CH3NCH2)(N(CH3)2)* + H*", "rev-vdW-DF2": [0.11, 0.67, 7.0, 8.0, 8.8], "r²SCAN+rVV10": [0.1, 0.73, 6.3, 7.5, 8.3], "optB88-vdW": [0.11, 0.69, 6.7, 7.8, 8.6], "RPBE": [0.21, 0.76, 6.0, 7.2, 8.0], "bonds_at_the_saddle": "C–H 1.65 Å", "log10_prefactor": 13.9}, {"step": "Ti(CH3NCH2)(N(CH3)2)* → Ti(N(CH3)2)* + CH3NCH2*", "rev-vdW-DF2": [1.0, 1.34, -1.3, 1.2, 3.0], "r²SCAN+rVV10": [1.05, 1.42, -2.2, 0.4, 2.3], "optB88-vdW": [1.09, 1.32, -1.2, 1.3, 3.1], "RPBE": [1.13, 1.26, -0.5, 1.9, 3.5], "bonds_at_the_saddle": "Ti–N 3.58 Å", "log10_prefactor": 13.0}, {"step": "cyclo[CCHCHCHCH]* → CHCHCHCHC*", "rev-vdW-DF2": [0.34, 1.72, -4.0, -0.9, 1.2], "r²SCAN+rVV10": [0.31, 1.78, -4.6, -1.4, 0.8], "optB88-vdW": [0.35, 1.73, -4.1, -1.0, 1.2], "RPBE": [0.53, 1.82, -5.0, -1.8, 0.5], "bonds_at_the_saddle": "C–C 2.02 Å", "log10_prefactor": 14.2}, {"step": "CHCHCHCHC* → CHCHCHC* + CH*", "rev-vdW-DF2": [0.0, 1.21, 1.0, 3.2, 4.7], "r²SCAN+rVV10": [-0.05, 1.23, 0.8, 3.0, 4.5], "optB88-vdW": [0.01, 1.23, 0.8, 2.9, 4.5], "RPBE": [0.06, 1.28, 0.2, 2.5, 4.1], "bonds_at_the_saddle": "C–C 2.21 Å", "log10_prefactor": 13.8}, {"step": "Ti(N(CH3)2)* → Ti(CH3NCH2)* + H*", "rev-vdW-DF2": [0.21, 0.72, 5.8, 6.9, 7.6], "r²SCAN+rVV10": [0.34, 0.87, 4.3, 5.6, 6.6], "optB88-vdW": [0.29, 0.84, 4.6, 5.8, 6.8], "RPBE": [0.39, 0.89, 4.0, 5.4, 6.4], "bonds_at_the_saddle": "C–H 1.53 Å", "log10_prefactor": 13.2}, {"step": "Ti(CH3NCH2)* → Ti* + CH3NCH2*", "rev-vdW-DF2": [0.77, 1.25, 0.2, 2.4, 4.0], "r²SCAN+rVV10": [0.71, 1.2, 0.6, 2.8, 4.4], "optB88-vdW": [0.83, 1.24, 0.2, 2.5, 4.1], "RPBE": [0.93, 1.32, -0.6, 1.8, 3.5], "bonds_at_the_saddle": "Ti–N 3.20 Å", "log10_prefactor": 13.4}, {"step": "N(CH3)2* → CH3NCH2* + H*", "rev-vdW-DF2": [0.1, 0.96, 4.1, 5.6, 6.7], "r²SCAN+rVV10": [0.16, 1.05, 3.1, 4.8, 6.0], "optB88-vdW": [0.2, 1.04, 3.2, 4.9, 6.1], "RPBE": [0.38, 1.08, 2.8, 4.5, 5.8], "bonds_at_the_saddle": "C–H 1.74 Å", "log10_prefactor": 14.1}, {"step": "CH3NCH2* → CH3NCH2(g)", "times": "3", "rev-vdW-DF2": [1.72, 1.72, 0.3, 3.3, 5.5], "r²SCAN+rVV10": [1.78, 1.78, -0.3, 2.9, 5.1], "optB88-vdW": [1.66, 1.66, 1.0, 3.9, 6.0], "RPBE": [0.65, 0.65, 11.7, 12.8, 13.1], "log10_prefactor": 18.5}, {"step": "Ti* → Ti(s)", "reaction_energy_eV": {"rev-vdW-DF2": -1.12, "r²SCAN+rVV10": -0.99, "optB88-vdW": -1.12, "RPBE": -1.08}}, {"step": "Ti(s) + Si* → TiSi(s)", "reaction_energy_eV": {"rev-vdW-DF2": -1.76, "r²SCAN+rVV10": -1.96, "optB88-vdW": -1.72, "RPBE": -1.75}}, {"step": "C2* + H* → CHC*", "times": "4", "rev-vdW-DF2": [-0.46, 0.67, 6.3, 7.5, 8.4], "r²SCAN+rVV10": [-0.48, 0.72, 5.8, 7.1, 8.0], "optB88-vdW": [-0.48, 0.71, 5.9, 7.2, 8.1], "RPBE": [-0.57, 0.64, 6.6, 7.7, 8.6], "bonds_at_the_saddle": "C–H 1.52 Å", "log10_prefactor": 13.4}, {"step": "CHC* → CH* + C*", "times": "7/3", "rev-vdW-DF2": [0.58, 1.08, 2.7, 4.5, 5.9], "r²SCAN+rVV10": [0.63, 1.3, 0.2, 2.5, 4.2], "optB88-vdW": [0.47, 0.99, 3.6, 5.3, 6.5], "RPBE": [0.68, 1.21, 1.2, 3.4, 4.9], "bonds_at_the_saddle": "C–C 2.27 Å", "log10_prefactor": 14.0}, {"step": "CHC* + CH* → CHCHC*", "times": "5/3", "rev-vdW-DF2": [-0.64, 0.76, 4.7, 6.1, 7.1], "r²SCAN+rVV10": [-0.58, 0.85, 3.7, 5.3, 6.4], "optB88-vdW": [-0.61, 0.78, 4.5, 6.0, 7.0], "RPBE": [-0.66, 0.73, 5.1, 6.4, 7.4], "bonds_at_the_saddle": "C–C 2.10 Å", "log10_prefactor": 12.8}, {"step": "CHCHC* + CH* → CHCHCHC*", "times": "5/3", "rev-vdW-DF2": [-0.58, 1.09, 0.9, 3.0, 4.5], "r²SCAN+rVV10": [-0.54, 1.25, -0.7, 1.7, 3.3], "optB88-vdW": [-0.54, 1.08, 1.0, 3.1, 4.5], "RPBE": [-0.61, 1.11, 0.7, 2.8, 4.3], "bonds_at_the_saddle": "C–C 2.14 Å", "log10_prefactor": 12.6}, {"step": "2 C* → C2*", "times": "7/6", "note": "Its top isn't a converged saddle, but is held where a learned potential's was.", "rev-vdW-DF2": [-0.84, 0.69, 6.1, 7.3, 8.2], "r²SCAN+rVV10": [-1.05, 0.71, 5.9, 7.2, 8.1], "optB88-vdW": [-0.7, 0.72, 5.8, 7.1, 8.0], "RPBE": [-1.04, 0.58, 7.3, 8.4, 9.1], "log10_prefactor": 13.4}]}, {"dose": "SiH3CH3", "sum": "8/3 CHCHCHC* + SiH3CH3(g) → 5/2 C2H4(g) + CH4(g) + 17/6 C2* + Si*", "steps": [{"step": "CHCHCHC* → CHCHC* + CH*", "times": "8/3", "rev-vdW-DF2": [0.58, 1.67, -3.8, -0.8, 1.3], "r²SCAN+rVV10": [0.54, 1.78, -5.0, -1.8, 0.5], "optB88-vdW": [0.54, 1.62, -3.3, -0.4, 1.7], "RPBE": [0.61, 1.73, -4.4, -1.3, 0.9], "bonds_at_the_saddle": "C–C 2.14 Å", "log10_prefactor": 13.9}, {"step": "SiH3CH3(g) → SiH3CH3*", "rev-vdW-DF2": [-1.17, 0.0, 5.1, 5.0, 5.0], "r²SCAN+rVV10": [-1.23, 0.0, 5.1, 5.0, 5.0], "optB88-vdW": [-1.09, 0.0, 5.1, 5.0, 5.0], "RPBE": [-0.38, 0.0, 4.8, 4.3, 4.0]}, {"step": "SiH3CH3* → SiH2CH3* + H*", "rev-vdW-DF2": [-0.16, 0.26, 11.1, 11.5, 11.8], "r²SCAN+rVV10": [-0.18, 0.31, 10.6, 11.1, 11.4], "optB88-vdW": [-0.1, 0.28, 10.9, 11.3, 11.6], "RPBE": [-0.12, 0.3, 10.7, 11.2, 11.5], "bonds_at_the_saddle": "Si–H 2.15 Å", "log10_prefactor": 13.8}, {"step": "SiH2CH3* → SiHCH3* + H*", "rev-vdW-DF2": [0.13, 0.26, 11.1, 11.5, 11.8], "r²SCAN+rVV10": [0.16, 0.3, 10.6, 11.1, 11.4], "optB88-vdW": [0.15, 0.29, 10.7, 11.2, 11.5], "RPBE": [0.17, 0.28, 10.8, 11.3, 11.6], "bonds_at_the_saddle": "Si–H 2.00 Å", "log10_prefactor": 13.8}, {"step": "CHCHC* → CHC* + CH*", "times": "8/3", "rev-vdW-DF2": [0.64, 1.4, -0.9, 1.6, 3.3], "r²SCAN+rVV10": [0.58, 1.43, -1.3, 1.3, 3.1], "optB88-vdW": [0.61, 1.38, -0.8, 1.7, 3.4], "RPBE": [0.66, 1.38, -0.8, 1.7, 3.4], "bonds_at_the_saddle": "C–C 2.10 Å", "log10_prefactor": 13.9}, {"step": "SiHCH3* → SiCH3* + H*", "rev-vdW-DF2": [0.36, 0.61, 7.9, 8.9, 9.6], "r²SCAN+rVV10": [0.44, 0.66, 7.4, 8.5, 9.3], "optB88-vdW": [0.4, 0.64, 7.6, 8.7, 9.4], "RPBE": [0.61, 0.64, 6.5, 7.6, 8.4], "bonds_at_the_saddle": "Si–H 2.11 Å", "log10_prefactor": 14.2}, {"step": "SiCH3* → CH3* + Si*", "rev-vdW-DF2": [0.26, 0.96, 3.7, 5.5, 6.7], "r²SCAN+rVV10": [0.27, 1.02, 3.1, 5.0, 6.3], "optB88-vdW": [0.32, 0.95, 3.9, 5.6, 6.8], "RPBE": [0.36, 0.92, 4.2, 5.9, 7.0], "bonds_at_the_saddle": "C–Si 2.72 Å", "log10_prefactor": 13.9}, {"step": "CHC* → C2* + H*", "times": "11/2", "rev-vdW-DF2": [0.46, 1.13, 2.4, 4.3, 5.6], "r²SCAN+rVV10": [0.48, 1.2, 1.7, 3.7, 5.1], "optB88-vdW": [0.48, 1.19, 1.8, 3.8, 5.2], "RPBE": [0.57, 1.21, 1.5, 3.5, 5.0], "bonds_at_the_saddle": "C–H 1.52 Å", "log10_prefactor": 14.2}, {"step": "C2* → 2 C*", "times": "8/3", "note": "Its top isn't a converged saddle, but is held where a learned potential's was.", "rev-vdW-DF2": [0.84, 1.54, -2.5, 0.3, 2.2], "r²SCAN+rVV10": [1.05, 1.76, -4.9, -1.7, 0.6], "optB88-vdW": [0.7, 1.42, -1.2, 1.3, 3.1], "RPBE": [1.04, 1.62, -3.4, -0.4, 1.6], "log10_prefactor": 13.8}, {"step": "CH3* + H* → CH4*", "rev-vdW-DF2": [-0.4, 0.74, 6.3, 7.7, 8.6], "r²SCAN+rVV10": [-0.43, 0.77, 5.9, 7.4, 8.4], "optB88-vdW": [-0.48, 0.7, 6.7, 8.0, 8.9], "RPBE": [-0.74, 0.55, 8.2, 9.3, 10.0], "bonds_at_the_saddle": "C–H 1.69 Å", "log10_prefactor": 14.1}, {"step": "CH4* → CH4(g)", "rev-vdW-DF2": [0.25, 0.25, 12.0, 12.2, 12.4], "r²SCAN+rVV10": [0.29, 0.29, 11.5, 11.9, 12.1], "optB88-vdW": [0.27, 0.27, 11.7, 12.1, 12.3], "RPBE": [-0.12, 0.0, 13.0, 13.1, 13.1], "log10_prefactor": 14.4}, {"step": "CH* + C* → CHC*", "times": "16/3", "rev-vdW-DF2": [-0.58, 0.5, 8.0, 8.8, 9.5], "r²SCAN+rVV10": [-0.63, 0.67, 6.1, 7.3, 8.2], "optB88-vdW": [-0.47, 0.52, 7.8, 8.7, 9.3], "RPBE": [-0.68, 0.53, 7.6, 8.5, 9.2], "bonds_at_the_saddle": "C–C 2.27 Å", "log10_prefactor": 13.2}, {"step": "CHC* + H* → CH2C*", "times": "5/2", "rev-vdW-DF2": [-0.31, 0.71, 5.9, 7.3, 8.2], "r²SCAN+rVV10": [-0.31, 0.75, 5.5, 6.9, 7.9], "optB88-vdW": [-0.38, 0.73, 5.8, 7.1, 8.1], "RPBE": [-0.53, 0.65, 6.6, 7.9, 8.7], "bonds_at_the_saddle": "C–H 1.56 Å", "log10_prefactor": 13.5}, {"step": "CH2C* + H* → CH2CH*", "times": "5/2", "rev-vdW-DF2": [-0.3, 0.55, 7.5, 8.6, 9.3], "r²SCAN+rVV10": [-0.34, 0.6, 7.0, 8.1, 8.9], "optB88-vdW": [-0.31, 0.57, 7.3, 8.4, 9.1], "RPBE": [-0.37, 0.52, 7.9, 8.8, 9.5], "bonds_at_the_saddle": "C–H 1.73 Å", "log10_prefactor": 13.4}, {"step": "CH2CH* + H* → C2H4*", "times": "5/2", "rev-vdW-DF2": [0.16, 0.96, 2.6, 4.5, 5.8], "r²SCAN+rVV10": [0.15, 1.01, 2.2, 4.1, 5.5], "optB88-vdW": [0.14, 0.97, 2.6, 4.4, 5.7], "RPBE": [0.02, 0.85, 3.9, 5.5, 6.7], "bonds_at_the_saddle": "C–H 1.48 Å", "log10_prefactor": 13.0}, {"step": "C2H4* → C2H4(g)", "times": "5/2", "rev-vdW-DF2": [0.77, 0.77, 8.7, 10.0, 11.0], "r²SCAN+rVV10": [0.85, 0.85, 7.8, 9.3, 10.4], "optB88-vdW": [0.72, 0.72, 9.2, 10.5, 11.4], "RPBE": [0.0, 0.0, 13.0, 13.1, 13.1], "log10_prefactor": 16.8}]}]}, "competing_reactions": {"fastest_steps_of_each_reactant_and_ligand": {"Ti(N(CH3)2)3(Cp)*": [{"step": "Ti(N(CH3)2)3(Cp)* → Ti(cyclo[CCHCHCHCH])(N(CH3)2)3* + H*", "values": "as above"}, {"step": "Ti(N(CH3)2)3(Cp)* → Ti(N(CH3)2)3Cp(g)", "rev-vdW-DF2": [1.19, 1.19, 7.4, 9.5, 10.9], "r²SCAN+rVV10": [1.27, 1.27, 6.5, 8.7, 10.3], "optB88-vdW": [1.34, 1.34, 5.8, 8.1, 9.8], "RPBE": [-0.47, 0.0, 13.0, 13.1, 13.1], "log10_prefactor": 19.9}, {"step": "Ti(N(CH3)2)3(Cp)* → Ti(N(CH3)2)3* + (Cp)*", "rev-vdW-DF2": [-1.64, 0.66, 5.4, 6.6, 7.5], "r²SCAN+rVV10": [-1.59, 0.75, 4.5, 5.9, 6.9], "optB88-vdW": [-1.54, 0.66, 5.4, 6.6, 7.5], "RPBE": [-0.86, 1.24, -0.8, 1.6, 3.2], "bonds_at_the_saddle": "Ti–C 2.48 Å", "log10_prefactor": 12.4}], "SiH3CH3*": [{"step": "SiH3CH3* → SiH2CH3* + H*", "values": "as above"}, {"step": "SiH3CH3* → SiH3CH3(g)", "rev-vdW-DF2": [1.17, 1.17, 4.7, 6.8, 8.2], "r²SCAN+rVV10": [1.23, 1.23, 4.2, 6.3, 7.8], "optB88-vdW": [1.09, 1.09, 5.6, 7.5, 8.8], "RPBE": [0.38, 0.38, 13.0, 13.1, 13.1], "log10_prefactor": 17.1}, {"step": "SiH3CH3* → SiH3* + CH3*", "rev-vdW-DF2": [0.37, 1.14, 0.8, 2.8, 4.3], "r²SCAN+rVV10": [0.38, 1.21, 0.1, 2.3, 3.8], "optB88-vdW": [0.44, 1.2, 0.2, 2.4, 3.9], "RPBE": [0.62, 1.35, -1.4, 1.1, 2.8], "bonds_at_the_saddle": "C–Si 2.27 Å", "log10_prefactor": 12.9}], "N(CH3)2*": [{"step": "N(CH3)2* → CH3NCH2* + H*", "values": "as above"}], "(Cp)*": [{"step": "(Cp)* → cyclo[CCHCHCHCH]* + H*", "rev-vdW-DF2": [-0.05, 1.41, -0.4, 1.9, 3.5], "r²SCAN+rVV10": [-0.07, 1.51, -1.5, 1.0, 2.7], "optB88-vdW": [0.05, 1.56, -2.0, 0.5, 2.4], "RPBE": [0.29, 1.73, -3.8, -0.9, 1.1], "bonds_at_the_saddle": "C–H 1.61 Å", "log10_prefactor": 14.3}]}, "the_precursor_alone": {"about": "One dose and purge of the precursor on the clean face at 400 °C, in rev-vdW-DF2's simulation.", "gases_given_off_less_taken_up_per_nm2": {"H2(g)": 6.8, "Ti(N(CH3)2)3Cp(g)": -0.64, "HCN(g)": 0.076, "CH3NCH2(g)": 0.024, "HN(CH3)2(g)": 0.015}, "left_on_each_nm2": {"C2*": 2.9, "N*": 1.8, "CHCHCHC*": 0.2, "Si*": 0.14, "CHCHC*": 0.13}, "one_of_its_routes": "4 TiSi(s) + Ti(N(CH3)2)3Cp(g) → Ti5Si4(s) + CHCHCHC* + 10 H2(g) + 7/2 C2* + 3 N*", "steps": [{"step": "Ti(N(CH3)2)3Cp(g) → Ti(N(CH3)2)3(Cp)*", "values": "as above"}, {"step": "Ti(N(CH3)2)3(Cp)* → Ti(cyclo[CCHCHCHCH])(N(CH3)2)3* + H*", "values": "as above"}, {"step": "Ti(cyclo[CCHCHCHCH])(N(CH3)2)3* → Ti(N(CH3)2)3* + cyclo[CCHCHCHCH]*", "values": "as above"}, {"step": "Ti(N(CH3)2)3* → Ti(N(CH3)2)2* + N(CH3)2*", "values": "as above"}, {"step": "Ti(N(CH3)2)2* → Ti(CH3NCH2)(N(CH3)2)* + H*", "values": "as above"}, {"step": "Ti(CH3NCH2)(N(CH3)2)* → Ti(N(CH3)2)* + CH3NCH2*", "values": "as above"}, {"step": "cyclo[CCHCHCHCH]* → CHCHCHCHC*", "values": "as above"}, {"step": "CHCHCHCHC* → CHCHCHC* + CH*", "values": "as above"}, {"step": "Ti(N(CH3)2)* → Ti(CH3NCH2)* + H*", "values": "as above"}, {"step": "Ti(CH3NCH2)* → Ti* + CH3NCH2*", "values": "as above"}, {"step": "N(CH3)2* → CH3NCH2* + H*", "values": "as above"}, {"step": "CH3NCH2* → CH3NCH* + H*", "times": "3", "rev-vdW-DF2": [0.25, 0.74, 6.5, 7.7, 8.5], "r²SCAN+rVV10": [0.25, 0.79, 5.9, 7.2, 8.1], "optB88-vdW": [0.21, 0.77, 6.1, 7.4, 8.2], "RPBE": [0.33, 0.79, 5.9, 7.2, 8.1], "bonds_at_the_saddle": "C–H 1.62 Å", "log10_prefactor": 14.1}, {"step": "CH3NCH* → CH3N* + CH*", "times": "3", "rev-vdW-DF2": [-0.82, 0.83, 5.3, 6.7, 7.8], "r²SCAN+rVV10": [-0.94, 0.84, 5.2, 6.6, 7.7], "optB88-vdW": [-0.85, 0.86, 4.9, 6.4, 7.5], "RPBE": [-0.77, 0.94, 4.1, 5.7, 6.9], "bonds_at_the_saddle": "C–N 1.86 Å", "log10_prefactor": 14.0}, {"step": "CH3N* → CH2N* + H*", "times": "3", "rev-vdW-DF2": [0.53, 0.76, 5.7, 6.9, 7.7], "r²SCAN+rVV10": [0.58, 0.83, 5.0, 6.3, 7.2], "optB88-vdW": [0.56, 0.83, 5.0, 6.3, 7.2], "RPBE": [0.72, 0.91, 4.2, 5.6, 6.7], "bonds_at_the_saddle": "C–H 1.82 Å", "log10_prefactor": 13.6}, {"step": "CH2N* → HCN* + H*", "times": "3", "rev-vdW-DF2": [0.5, 1.3, 0.5, 2.7, 4.2], "r²SCAN+rVV10": [0.51, 1.4, -0.6, 1.8, 3.5], "optB88-vdW": [0.59, 1.4, -0.6, 1.8, 3.4], "RPBE": [0.67, 1.41, -0.7, 1.7, 3.4], "bonds_at_the_saddle": "C–H 1.58 Å", "log10_prefactor": 14.1}, {"step": "HCN* → CH* + N*", "times": "3", "rev-vdW-DF2": [-0.57, 0.91, 4.1, 5.7, 6.8], "r²SCAN+rVV10": [-0.67, 0.95, 3.6, 5.3, 6.5], "optB88-vdW": [-0.67, 0.87, 4.4, 6.0, 7.0], "RPBE": [-0.58, 0.9, 4.1, 5.7, 6.9], "bonds_at_the_saddle": "C–N 1.95 Å", "log10_prefactor": 13.6}, {"step": "Ti* → Ti(s)", "values": "as above"}, {"step": "2 H* → H2*", "times": "10", "rev-vdW-DF2": [0.11, 0.74, 6.3, 7.6, 8.5], "r²SCAN+rVV10": [0.14, 0.79, 5.8, 7.2, 8.2], "optB88-vdW": [0.07, 0.74, 6.3, 7.6, 8.6], "RPBE": [-0.01, 0.69, 6.8, 8.0, 8.9], "bonds_at_the_saddle": "H–H 1.36 Å", "log10_prefactor": 14.1}, {"step": "H2* → H2(g)", "times": "10", "rev-vdW-DF2": [0.38, 0.38, 11.3, 11.9, 12.2], "r²SCAN+rVV10": [0.42, 0.42, 10.9, 11.5, 12.0], "optB88-vdW": [0.36, 0.36, 11.6, 12.1, 12.4], "RPBE": [0.17, 0.17, 13.0, 13.1, 13.1], "log10_prefactor": 15.2}, {"step": "5 TiSi(s) → Ti5Si4(s) + Si*", "times": "4/5", "reaction_energy_eV": {"rev-vdW-DF2": 0.77, "r²SCAN+rVV10": 0.93, "optB88-vdW": 0.72, "RPBE": 0.78}}, {"step": "1/2 Ti(s) + Si* → 1/2 TiSi2(s)", "times": "2", "reaction_energy_eV": {"rev-vdW-DF2": -1.04, "r²SCAN+rVV10": -1.15, "optB88-vdW": -0.98, "RPBE": -1.05}}, {"step": "5/6 TiSi2(s) → 1/6 Ti5Si4(s) + Si*", "times": "6/5", "reaction_energy_eV": {"rev-vdW-DF2": 0.4, "r²SCAN+rVV10": 0.43, "optB88-vdW": 0.32, "RPBE": 0.41}}, {"step": "CHC* → C2* + H*", "times": "7", "values": "as above"}, {"step": "C2* → 2 C*", "times": "7/2", "values": "as above"}, {"step": "CH* + C* → CHC*", "times": "7", "values": "as above"}]}, "by_thermodynamics": {"about": "Each reactant's most favourable overall reaction by itself or with the film, whatever its rate, among the calculated solids and this network's gases, by rev-vdW-DF2's free energy at 300 °C.", "Ti(N(CH3)2)3Cp": {"reaction": "26 TiSi(s) + Ti(N(CH3)2)3Cp(g) → 13 TiSi2(s) + 11 TiC(s) + 3 TiN(s) + 23/2 H2(g)", "electronic energy, and free energy at 200, 300 and 400 °C with each gas at 1 bar, in eV": {"rev-vdW-DF2": [-9.34, -17.86, -19.06, -20.28], "r²SCAN+rVV10": [-8.44, -16.96, -18.16, -19.38], "optB88-vdW": [-9.02, -17.53, -18.74, -19.95], "RPBE": [-3.68, -12.2, -13.4, -14.62]}, "agreement": "The functionals agree on the sign at 300 °C, where they differ by up to 5.66 eV, or 33% of its mean size."}, "SiH3CH3": {"reaction": "3 TiSi(s) + SiH3CH3(g) → 2 TiSi2(s) + TiC(s) + 3 H2(g)", "electronic energy, and free energy at 200, 300 and 400 °C with each gas at 1 bar, in eV": {"rev-vdW-DF2": [-0.01, -1.32, -1.52, -1.72], "r²SCAN+rVV10": [0.28, -1.02, -1.22, -1.43], "optB88-vdW": [0.23, -1.08, -1.27, -1.48], "RPBE": [0.69, -0.61, -0.81, -1.02]}, "agreement": "The functionals agree on the sign at 300 °C, where they differ by up to 0.71 eV, or 59% of its mean size."}}, "decomposition_in_the_gas": {"method": "Single points in Gaussian bases in our DFT code, on PBE0-D3(BJ) structures, for the single steps that a search with the learned potential OrbMol-v2 found likeliest. Saddles have transition-state theory's rates, and bonds that break without one a ceiling, from rejoining at every collision. The rates are for 10 Pa of the vapour in 100 Pa of N2, and are forward ones alone, so less is lost where the products rejoin. Surfaces, chains and routes of several steps aren't counted, and can be far faster. Against 5 measured rates of silanes' and aluminium alkyls' eliminations at high pressure, the rates were off by a mean factor of 18.1 in ωB97M-V, 19.8 in PBE0-D3(BJ) and 86.0 in r²SCAN-D4. As free-energy barriers, in ωB97M-V, 8 differences between them of over 0.2 eV (0.68 on average) were 29% off, and 100% had the right sign. So ωB97M-V missed our pass mark (tenfold, with differences under 50% off and 85% right in sign). No transition metal's rate was checked, nor the slowing at low pressure. These rates aren't in the simulation.", "Ti(N(CH3)2)3Cp": {"fastest_at_400_°C": "Ti(N(CH3)2)3Cp → Ti(CH3NCH2)(N(CH3)2)Cp + HN(CH3)2", "log10 of the calculated channels' forward rate per second at 200, 300 and 400 °C": {"ωB97M-V": [-1.6, 0.9, 2.6], "PBE0-D3(BJ)": [-0.1, 2.1, 3.7], "r²SCAN-D4": [-0.2, 2.0, 3.6], "ωB97M(2)": [-1.1, 1.2, 2.9], "CCSD(T)": [-1.4, 1.0, 2.8]}}, "SiH3CH3": {"fastest_at_400_°C": "SiH3CH3 → SiHCH3 + H2", "doubts": ["This molecule is one of the check's. At 915 °C and high pressure, ωB97M-V's rate for single molecules is 1.8 times too slow."], "log10 of the calculated channels' forward rate per second at 200, 300 and 400 °C": {"ωB97M-V": [-14.1, -9.2, -5.7], "PBE0-D3(BJ)": [-12.9, -8.2, -4.9], "r²SCAN-D4": [-12.6, -7.9, -4.7], "ωB97M(2)": [-15.1, -10.0, -6.4], "CCSD(T)": [-14.6, -9.5, -6.0]}}}}, "simulated_growth": {"about": "Simulated every 25 °C. Growth is the metal's atoms a nm² in the last cycle, and counts from 0.15. It's unlimited, as in chemical vapour deposition, if it's over 30 or if a dose of the precursor by itself still deposits over a quarter as much after 200 to 1,900 s of it, on the shared steps, which lack any traps or routes that this cycle's add. That deposit may then still be changing, by tenfold or more. What one reactant deposits otherwise is named at about that share, and etching is a net loss of the metal. Such rates assume an endless supply of gas. Self-limited growth needn't be saturated, since the cycle may clear the residues that stop a reactant by itself. A window is where growth is self-limited, the metal's share of the deposit is within 9 at.% of the film's, the precursor doesn't go on depositing with its residues, and no foreign solid is named. One is named only if it's favoured at the end of every dose (in unlimited growth, of the precursor's), among the elements and the incomplete set of compounds, nearly all binary, that were calculated. The face also has to hold over one atom a nm² of each of its foreign elements, even if only in whole ligands, so a solid may be favoured within a window too. Of several, the one that gains most for each of its atoms is named, though another may be more stable. All four functionals put every checked deposition from a halide, a carbonyl or RuO4 too far uphill, by about half of its enthalpy's mean size, so a lack of growth, or etching, may be false even where they agree.", "doubt": "The precursor's carbon has no sink in the model's main runs, so any that stays shuts the face, and limits the growth by assumption. A lack of deposition by the precursor alone, or a window's upper end, is therefore no sign that it's stable. In the other limit, if its carbon can also become graphite with no barrier, which may be too easy, the precursor alone first goes on depositing at 400 °C in rev-vdW-DF2. Only bare C atoms and chains become graphite, so any other fragments can jam the face, and delay that by over 100 K.", "rev-vdW-DF2": {"outcomes": {"50 to 125 °C": "no growth of TiSi, with solid C favoured", "150 to 225 °C": "no growth of TiSi, with solid SiC favoured", "250 to 300 °C": "no growth of TiSi, with solid Si3N4 favoured", "325 to 650 °C": "no growth of TiSi, with solid SiC favoured"}, "°C": [100, 150, 200, 250, 300, 350, 400], "Ti in a cycle": [0, 0, 0, 0, 0, 0, 0], "Si in a cycle": [0, 0, 0, 0, 0, 0, 0], "Ti from the precursor alone, with no sink for its carbon": [0, 0, 0.0082, 0, 0, 0, 0], "Ti from the precursor alone, if its residues can form solids, and its carbon graphite, with no barrier": [0, 0, 0.012, 0.024, 0.072, 0.084, 0.17], "C left in broken ligands by its first dose": [7.8, 9.0, 8.7, 9.1, 7.9, 7.9, 6.9], "at_400_°C_where_the_cycles_give_no_growth": {"left_on_each_nm2": {"Si*": 15, "C2*": 3.7, "N*": 1.3}, "most_limiting_step": "The face is still slowly filling with C, of which the doses remove less than they bring."}}, "r²SCAN+rVV10": {"outcomes": {"50 to 150 °C": "no growth of TiSi, with solid C favoured", "175 to 250 °C": "no growth of TiSi, with solid SiC favoured", "275 °C": "no growth of TiSi, with solid C favoured", "300 to 650 °C": "no growth of TiSi, with solid SiC favoured"}, "°C": [100, 150, 200, 250, 300, 350, 400], "Ti in a cycle": [0, 0, 0.014, 0, 0, 0, 0], "Si in a cycle": [0.0051, 0, 0.028, 0, 0, 0, 0], "Ti from the precursor alone, with no sink for its carbon": [0, 0, 0.015, 0, 0, 0, 0], "Ti from the precursor alone, if its residues can form solids, and its carbon graphite, with no barrier": [0, 0, 0.015, 0.0086, 0.024, 0.023, 0.019], "still_changing_in_the_last_cycle": "100 and 200 °C", "C left in broken ligands by its first dose": [6.7, 7.0, 8.7, 7.8, 8.0, 7.8, 7.2], "at_400_°C_where_the_cycles_give_no_growth": {"left_on_each_nm2": {"Si*": 15, "C2*": 3.2, "N*": 1.8, "CHCHCHC*": 0.25}, "most_limiting_step": "Ti(N(CH3)2)3(Cp)* → Ti(cyclo[CCHCHCHCH])(N(CH3)2)3* + H*, in the dose and purge of Ti(N(CH3)2)3Cp. Its barrier on the bare face is 0.65 eV. Made ten times faster both ways, it raises the growth a few cycles later from 2.7e-06 to 2.2e-05, the most of 28 tried that pile up no residue. Over the last 20 of 200 more cycles the mean growth is 6.5e-05 with that haste, and 9.6e-06 without."}}, "optB88-vdW": {"outcomes": {"50 to 75 °C": "no growth of TiSi, with solid SiC favoured", "100 °C": "no growth of TiSi, with solid C favoured", "125 to 650 °C": "no growth of TiSi, with solid SiC favoured"}, "°C": [100, 150, 200, 250, 300, 350, 400], "Ti in a cycle": [0, 0, 0, 0, 0, 0, 0], "Si in a cycle": [0, 0, 0, 0, 0, 0, 0], "Ti from the precursor alone, with no sink for its carbon": [0, 0, 0.028, 0, 0, 0, 0], "Ti from the precursor alone, if its residues can form solids, and its carbon graphite, with no barrier": [0, 0, 0.029, 0.019, 0.58, 0.49, 0.94], "still_changing_in_the_last_cycle": "175 °C", "C left in broken ligands by its first dose": [7.9, 8.8, 8.8, 8.9, 9.4, 9.0, 7.4], "at_400_°C_where_the_cycles_give_no_growth": {"left_on_each_nm2": {"Si*": 15, "C2*": 3.8, "N*": 1.2}, "most_limiting_step": "None was confirmed. Making CH* + N* → HCN* ten times faster both ways raises the growth a few cycles later from 0.0014 to 0.0032, the most of 4 tried that pile up no residue, but that gain fades. Over the last 20 of 200 more cycles the mean growth is 0.00041 with that haste, and 0.00073 without. No other step was followed so long."}}, "RPBE": {"outcomes": {"50 to 125 °C": "no growth of TiSi, with solid C favoured", "150 to 325 °C": "no growth of TiSi, with solid SiC favoured", "350 to 650 °C": "no growth of TiSi"}, "°C": [100, 150, 200, 250, 300, 350, 400], "Ti in a cycle": [0, 0, 0, 0, 0, 0, 0], "Si in a cycle": [0, 0, 0, 0, 0, 0, 0], "Ti from the precursor alone, with no sink for its carbon": [0, 0, 0, 0, 0, 0, 0], "Ti from the precursor alone, if its residues can form solids, and its carbon graphite, with no barrier": [0, 0, 0, 0, 0, 0, 0], "still_changing_in_the_last_cycle": "100 °C", "C left in broken ligands by its first dose": [0, 0, 0, 0, 0, 0, 0], "at_400_°C_where_the_cycles_give_no_growth": {"left_on_each_nm2": {"Si*": 14, "C2*": 0.071}}}, "rev-vdW-DF2, if every adsorbate crowds every other": {"50 to 75 °C": "no growth of TiSi, with solid TiC favoured", "100 to 250 °C": "no growth of TiSi, with solid SiC favoured", "275 to 375 °C": "no growth of TiSi, with solid Si3N4 favoured", "400 °C": "no growth of TiSi, with solid C favoured", "425 to 650 °C": "no growth of TiSi"}}, "one_simulated_cycle": {"about": "Cycle 100 of rev-vdW-DF2's simulation at 400 °C, on each nm². Only the largest amounts are given.", "doses": [{"dose": "Ti(N(CH3)2)3Cp", "gases_given_off_less_taken_up": {}, "left_after_its_purge": {"Si*": 15, "C2*": 3.7, "N*": 1.3}, "change_in_solids": {}}, {"dose": "SiH3CH3", "gases_given_off_less_taken_up": {}, "left_after_its_purge": {"Si*": 15, "C2*": 3.7, "N*": 1.3}, "change_in_solids": {}}]}, "simulated_window_up_to_400_°C": {"rev-vdW-DF2": "none", "r²SCAN+rVV10": "none", "optB88-vdW": "none", "RPBE": "none", "agreement": "No functional has one.", "rev-vdW-DF2, if every adsorbate crowds every other": "none"}}